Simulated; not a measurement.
{"formula": "Mg2HfO4", "space_group": "C2/m", "property": "electronic permittivity and Born charges", "method": {"name": "HSE06 perturbation theory, with the ions held, on the structure from r²SCAN", "program": "dft", "known_error": "In our tests of HSE06 on 19 crystals without moments, the electronic permittivity was typically 2% from the measured one, and at worst 35% too low."}, "notes": ["The indices and the reflectance, at normal incidence, hold well below the gap and above the vibrations, and the polarisability is by Clausius and Mossotti's relation. A single permittivity is a mean over directions, and the single index and the reflectance follow from the mean electronic permittivity. The principal indices are listed lowest first, and the birefringence is their spread.", "Tensors have x along a and y in the plane of a and b, and a Born tensor is that of the atom at its site's listed position, with a row for each direction of the field. An element's sites are numbered in the structure's order.", "The structure's stability wasn't tested in HSE06.", "The values leave out spin–orbit coupling.", "The remaining notes are on the crystal's structure and ground state.", "The gap in r²SCAN is typically 20 to 30% too narrow, by our tests."], "structure": {"cell": {"a": 10.979, "b": 3.302, "c": 5.133, "beta": 106.39}, "sites": [["Mg", "4i", 0.3538, 0, 0.4777], ["Hf", "2a", 0, 0, 0], ["O", "4i", 0.1628, 0, 0.3217], ["O", "4i", 0.4478, 0, 0.2057]], "relaxed_in": "r²SCAN", "starting_structure": "a calculated one from the Alexandria database"}, "values": {"electronic_permittivity": 3.07, "refractive_index": 1.75, "principal_refractive_indices": [1.656, 1.776, 1.818], "birefringence": 0.162, "reflectance_below_the_gap": 0.075, "electronic_polarisability_Å3_per_formula_unit": 8.69, "electronic_permittivity_tensor": [[2.8, 0, 0.14], [0, 3.31, 0], [0.14, 0, 3.1]], "born_charges_e": [{"site": "Mg", "mean": 1.98, "tensor": [[2.09, 0, 0.08], [0, 1.77, 0], [0.11, 0, 2.08]]}, {"site": "Hf", "mean": 4.7, "tensor": [[3.4, 0, 0.73], [0, 5.97, 0], [0.67, 0, 4.74]]}, {"site": "O1", "mean": -2.09, "tensor": [[-2.12, 0, -0.89], [0, -1.75, 0], [-0.89, 0, -2.38]]}, {"site": "O2", "mean": -2.24, "tensor": [[-1.66, 0, 0.44], [0, -3.0, 0], [0.44, 0, -2.07]]}]}, "ground_state": {"method": "r²SCAN", "program": "dft", "energy_above_hull_meV_per_atom": 90, "magnetic_order": "none"}, "run_times": {"this_property": ["HSE06 single point (7 atoms, 36 k-points): 7 s on 16 vCPUs (AMD EPYC).", "HSE06 DFPT permittivity and Born charges with their ground state (7 atoms, 36 k-points): 2.0 min on 16 vCPUs (AMD EPYC).", "HSE06 DFPT permittivity and Born charges with their ground state (7 atoms, 135 k-points, 240-point k-mesh for the field's response in a reduced basis, 672-point k-mesh for the sum of the electric susceptibility, 48-point k-mesh for the exact exchange in that response): 11 min on 32 vCPUs (AMD EPYC).", "Together these used 6.4 vCPU-hours."]}}